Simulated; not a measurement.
{"formula": "BaIrCuAl5", "space_group": "Imm2", "property": "Mössbauer parameters", "of": {"nucleus": "193Ir"}, "method": {"name": "r²SCAN", "program": "dft", "known_error": "These runs use's own PAW data, which differ from the ground state's."}, "notes": ["Spin–orbit coupling is left out, which can move the gradients at and beside Ir. In our tests it moved some heavy elements' by next to nothing, and Bi's in Bi₂Se₃ by over half."], "values": {"sites": {"Ir": {"isomer_shift_mm_per_s": 1.03, "quadrupole_splitting_mm_per_s": -0.64, "Vzz_1e21_V_per_m2": -4.02, "asymmetry": 0.47, "Vzz_axis": "along b"}}}, "structure": {"cell": {"a": 4.126, "b": 7.247, "c": 10.328}, "sites": [["Ba", "2a", 0, 0, 0], ["Ir", "2b", 0, 0.5, 0.2216], ["Cu", "2b", 0, 0.5, 0.7632], ["Al", "2b", 0, 0.5, 0.9904], ["Al", "4d", 0, 0.1862, 0.6634], ["Al", "4d", 0, 0.1885, 0.3333]], "relaxed_in": "r²SCAN", "starting_structure": "a calculated one from the Open Quantum Materials Database"}, "ground_state": {"method": "r²SCAN", "program": "dft", "energy_above_hull_meV_per_atom": 15, "magnetic_order": "none"}, "notes_on_the_results": {"notes": ["The parameters are for atoms at rest. Velocities are for the γ ray of 73 keV. The splitting has the sign of eQVzz, for the ground level's tabulated quadrupole moment Q of +751 mb (Stone, IAEA, INDC(NDS)-0833, 2021).", "At Ir, a coarser mesh of k-points changes the quadrupole splitting by 0.04 mm/s.", "By Löwdin's projections in the DFT code, Ir's d orbitals hold 8.25 electrons, and dxy + dx²−y² − (dxz + dyz)/2 − dz² is +0.04, with z along the axis of Vzz. These counts move charge from anions to cations, so they compare only between sites with like neighbours, and to about 0.03 electron. A positive imbalance makes Vzz more positive, but uneven p orbitals, which aren't counted, often outweigh it.", "The isomer shift is against Ir metal, from the density at the nucleus by a straight line that is fitted to the measured shifts of 7 sites. So few sites make the known error itself unsure, and five of them are complex ions, which we calculated in salts of our own choice."]}, "run_times": {"this_property": ["r²SCAN single point with electric field gradients (8 atoms, 2,560 k-points): 1.7 min on 4 vCPUs (Intel Xeon).", "r²SCAN single point with electric field gradients on a coarser k-mesh as a check (8 atoms, 1,536 k-points): 44 s on 4 vCPUs (Intel Xeon).", "r²SCAN single point (8 atoms, 576 k-points): 31 s on 4 vCPUs (AMD EPYC).", "Together these used 12 vCPU-minutes."]}}